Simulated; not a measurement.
{"material": "amorphous Si₅₄Al₄₆ oxide", "family": "silicate glasses and oxynitrides", "design": {"base": "Si", "second": "Al", "second_percent": 46, "third": null, "third_percent": 0, "fourth": null, "fourth_percent": 0, "nitrogen": 0}, "nominal_atomic_percent": {"Al": 16.61, "O": 63.9, "Si": 19.49}, "method": "One cell of this glass, which learned potentials quenched from the melt and DFT then relaxed. One cell's values scatter about the glass's. Springs kept the hot anions from pairing. So fast a quench leaves more disorder than a real glass has, and the composition may really crystallise or unmix. VASP then calculated the cells in r²SCAN+rVV10 at one k-point, without spin. A learned potential proposes how the ions follow a strain or a field, and directions in which it slides are pinned. That can leave one cell's modulus a fifth too high. The moduli are Voigt's averages, an upper bound. Neighbours are counted within 1.32 times the cation's usual distance to its three nearest anions, and their means are over the cations. The mean bond length averages each kind of bond's median. The formation energy is from the elements' crystals and molecules, with no correction. The electrons' responses are plain r²SCAN's. The spectrum is of independent electrons on a finer mesh, with the empty bands raised by HSE06's shift. Tauc's line is fitted where α is 30,000 to 200,000 per cm, and no gap is given where it ends well below the cells' lowest transitions. The index is at 633 nm, from ε∞ in a finite field, with that spectrum's dispersion.", "check_against_measurements": {"summary": "Against measurements on dense films and bulk glasses of oxides and oxynitrides, this method's mean error, and its root-mean-square error in a change, were: density 1% low and 5% (45 cases); Young's modulus 18% low and 21% (29 cases); index 1% high and 3% (34 cases); dielectric constant κ 3% low and 37% (76 cases); Tauc gap 13% low and 23% (31 cases, and 1 with no value). Over amorphous materials of all sorts, they were 1% high and 2% for 50 bond lengths, and 1% high and 13% for 53 coordination numbers. No formation energy or thermal conductivity was compared.", "properties": {"density": {"bar": "met", "least_change_taken_as_resolved": "12%"}, "Young's modulus": {"bar": "missed, with an error in a change of 21% (23% among films), against a bar of 11% and 64% for predicting no change", "least_change_taken_as_resolved": "26%"}, "refractive index": {"bar": "missed, with an error in a change of 4.1% among films, against a bar of 3.5% and 19% for predicting no change", "least_change_taken_as_resolved": "7%"}, "dielectric constant κ": {"bar": "missed, with an error in a change of 37% (45% among films), against a bar of 15% and 90% for predicting no change", "least_change_taken_as_resolved": "57%"}, "Tauc gap": {"bar": "missed, with an error in a change of 23%, against a bar of 9% and 39% for predicting no change", "least_change_taken_as_resolved": "26%"}, "mean bond length": {"bar": "missed, with an error in a change of 2.7% among films, against a bar of 2% and 22% for predicting no change", "least_change_taken_as_resolved": "4%"}, "mean coordination number": {"bar": "missed, with an error in a change of 13% (15% among films), against a bar of 10% and 69% for predicting no change", "least_change_taken_as_resolved": "17%"}}}, "atoms_in_the_cell": {"Al": 16, "O": 62, "Si": 19}, "density_g_per_cm3": 2.617, "youngs_modulus_gpa": 94.002, "mean_coordination": 4.143, "mean_bond_length_angstrom": 1.708, "formation_energy_ev_per_atom": -3.024, "bulk_modulus_gpa": 61.509, "shear_modulus_gpa": 37.743, "failures": [], "structure_from_the_learned_potential": {"cubic_cell_side_angstrom": 10.79, "positions_angstrom": {"Al": [[8.969, 2.027, 2.028], [9.173, 9.846, 2.111], [0.042, 8.343, 3.785], [1.04, 3.753, 1.123], [7.33, 7.578, 1.015], [6.605, 2.771, 0.767], [1.862, 1.246, 5.328], [2.031, 10.382, 9.636], [9.973, 5.366, 2.329], [9.669, 3.817, 10.19], [3.399, 7.778, 9.673], [1.367, 5.277, 9.028], [5.007, 5.432, 8.103], [4.226, 0.643, 6.295], [7.554, 6.92, 7.176], [3.351, 2.077, 0.602]], "O": [[5.565, 1.627, 6.246], [4.446, 7.227, 8.285], [7.795, 0.542, 5.512], [3.916, 6.503, 3.558], [7.236, 3.2, 5.069], [2.406, 4.311, 5.197], [4.624, 5.646, 1.258], [4.979, 2.427, 0.85], [7.815, 10.541, 2.956], [6.026, 4.984, 3.431], [4.454, 9.869, 7.025], [10.462, 8.593, 1.988], [1.304, 10.183, 0.405], [0.98, 2.331, 4.398], [6.224, 7.863, 6.597], [0.452, 6.53, 8.314], [9.479, 2.294, 9.463], [10.326, 8.072, 10.199], [2.135, 4.264, 7.871], [8.717, 7.64, 8.182], [2.822, 3.855, 0.648], [0.624, 4.162, 10.198], [3.465, 0.562, 10.315], [10.118, 0.551, 1.613], [9.836, 3.553, 1.274], [9.76, 0.675, 7.312], [2.406, 8.895, 8.928], [9.271, 1.717, 3.73], [0.77, 4.389, 2.889], [3.422, 0.578, 4.605], [5.906, 10.508, 10.735], [8.699, 4.796, 3.591], [8.071, 9.326, 0.703], [1.112, 10.672, 6.002], [3.843, 9.028, 3.61], [1.623, 7.876, 4.196], [7.383, 3.03, 2.366], [1.656, 10.649, 2.935], [4.488, 4.452, 6.788], [4.041, 0.134, 1.904], [3.644, 7.658, 5.881], [9.044, 5.327, 9.624], [7.197, 3.981, 10.492], [6.241, 7.392, 2.34], [6.792, 5.559, 8.177], [9.809, 9.791, 4.094], [2.697, 6.159, 10.156], [8.87, 6.725, 1.397], [8.368, 6.089, 5.901], [2.971, 2.077, 6.527], [10.064, 6.722, 3.868], [10.613, 4.61, 5.34], [7.74, 2.229, 7.523], [6.814, 6.713, 10.428], [4.076, 8.721, 0.229], [1.207, 0.582, 8.538], [0.404, 6.121, 1.217], [4.655, 4.636, 9.604], [8.06, 0.101, 9.226], [7.779, 1.34, 0.703], [1.605, 1.92, 1.259], [10.764, 9.081, 7.755]], "Si": [[1.02, 3.918, 4.457], [7.439, 5.405, 9.727], [8.788, 1.345, 8.397], [10.304, 7.394, 0.83], [0.344, 10.607, 7.416], [7.485, 10.704, 10.705], [5.221, 6.193, 2.665], [3.257, 10.451, 3.255], [7.237, 3.974, 3.677], [10.262, 7.775, 8.561], [4.4, 10.268, 0.413], [0.96, 0.41, 1.543], [4.711, 8.269, 6.934], [3.201, 7.718, 4.344], [3.767, 5.061, 0.054], [8.693, 0.29, 4.217], [7.097, 1.911, 6.075], [3.032, 3.793, 6.634], [9.443, 5.615, 4.897]]}}, "structure_relaxed_by_dft": {"cubic_cell_side_angstrom": 10.749, "positions_angstrom": {"Al": [[8.935, 2.026, 2.029], [9.119, 9.819, 2.11], [0.001, 8.308, 3.8], [1.033, 3.773, 1.127], [7.29, 7.556, 1.019], [6.577, 2.74, 0.751], [1.887, 1.226, 5.252], [2.018, 10.341, 9.611], [9.915, 5.352, 2.319], [9.649, 3.798, 10.147], [3.396, 7.75, 9.642], [1.367, 5.27, 8.984], [4.981, 5.401, 8.06], [4.205, 0.651, 6.308], [7.503, 6.888, 7.141], [3.325, 2.101, 0.572]], "O": [[5.537, 1.642, 6.422], [4.436, 7.186, 8.267], [7.695, 0.539, 5.514], [3.866, 6.458, 3.545], [7.129, 3.175, 5.046], [2.391, 4.304, 5.163], [4.612, 5.655, 1.235], [4.951, 2.405, 0.858], [7.75, 10.504, 2.949], [5.982, 4.962, 3.406], [4.408, 9.82, 6.996], [10.405, 8.567, 2.003], [1.288, 10.144, 0.415], [0.99, 2.306, 4.334], [6.178, 7.82, 6.541], [0.447, 6.509, 8.249], [9.517, 2.264, 9.433], [10.287, 8.054, 10.151], [2.142, 4.252, 7.841], [8.671, 7.621, 8.129], [2.812, 3.859, 0.658], [0.635, 4.163, 10.158], [3.443, 0.563, 10.296], [10.085, 0.558, 1.641], [9.796, 3.548, 1.268], [9.776, 0.708, 7.211], [2.394, 8.858, 8.898], [9.203, 1.719, 3.742], [0.755, 4.391, 2.881], [3.488, 0.602, 4.585], [5.897, 10.486, 10.598], [8.65, 4.752, 3.578], [8.04, 9.294, 0.687], [1.182, 10.599, 5.952], [3.831, 8.971, 3.659], [1.581, 7.836, 4.192], [7.343, 3.003, 2.344], [1.701, 10.628, 2.94], [4.484, 4.438, 6.728], [4.113, 0.088, 1.916], [3.583, 7.572, 5.895], [9.017, 5.303, 9.575], [7.171, 3.953, 10.443], [6.211, 7.385, 2.355], [6.76, 5.534, 8.142], [9.734, 9.751, 4.118], [2.681, 6.143, 10.105], [8.83, 6.698, 1.396], [8.297, 6.018, 5.887], [2.945, 2.072, 6.484], [9.997, 6.681, 3.867], [10.548, 4.548, 5.334], [7.791, 2.289, 7.491], [6.79, 6.687, 10.39], [4.092, 8.679, 0.23], [1.219, 0.584, 8.496], [0.411, 6.108, 1.217], [4.629, 4.595, 9.554], [8.08, 0.101, 9.139], [7.768, 1.327, 0.68], [1.603, 1.928, 1.257], [10.716, 9.058, 7.7]], "Si": [[1.006, 3.893, 4.434], [7.411, 5.378, 9.685], [8.822, 1.356, 8.334], [10.267, 7.379, 0.827], [0.382, 10.569, 7.352], [7.481, 10.664, 10.613], [5.183, 6.182, 2.658], [3.306, 10.404, 3.257], [7.182, 3.943, 3.654], [10.218, 7.754, 8.512], [4.417, 10.233, 0.405], [0.97, 0.42, 1.56], [4.668, 8.222, 6.908], [3.154, 7.66, 4.353], [3.755, 5.051, 0.046], [8.615, 0.291, 4.228], [7.047, 1.926, 6.103], [3.026, 3.779, 6.594], [9.383, 5.563, 4.891]]}}, "run_times": ["melt and quench on the learned potential PET-MAD-S 1.6, 3 runs (97 atoms): 6,291 to 6,544 s each on 4 vCPUs (AMD EPYC).", "r²SCAN+rVV10 relaxation in VASP, 6 runs (97 atoms): 187 to 283 s each on 16 vCPUs (AMD EPYC, Intel Xeon).", "r²SCAN response to a field in VASP, 4 runs (97 atoms): 554 to 899 s each on 16 vCPUs (AMD EPYC, Intel Xeon).", "r²SCAN+rVV10 force constants in VASP, 4 runs (97 atoms): 357 to 645 s each on 16 vCPUs (AMD EPYC, Intel Xeon).", "r²SCAN+rVV10 elastic constants in VASP, 6 runs (97 atoms): 476 to 868 s each on 16 vCPUs (AMD EPYC, Intel Xeon).", "HSE06 levels in VASP, 4 runs (97 atoms): 97 to 128 s each on 16 vCPUs (AMD EPYC).", "r²SCAN optical spectrum in VASP, 4 runs (97 atoms): 297 to 627 s each on 16 vCPUs (AMD EPYC, Intel Xeon).", "melt and quench on the learned potential PET-MAD-S 1.6 (with VASP's single points, to correct its pressure), 3 runs (97 atoms): 6,417 to 6,493 s each on 4 vCPUs (AMD EPYC).", "r²SCAN response to a field in VASP (again, by damped steps, as the Born charges had missed their sum rule), 2 runs (97 atoms): 1,303 to 1,658 s each on 16 vCPUs (AMD EPYC)."]}